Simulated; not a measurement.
{"formula": "CuMnNp2O8", "space_group": "P-1", "property": "relaxed structure and formation energy", "method": {"name": "r²SCAN+U (U = 1.7 eV on Mn and 1 eV on Np)", "program": "dft", "known_error": "On 18 oxides and halides of Np and Pu in our tests, each left out of the fit of its elements' energies, it missed measured formation enthalpies by 0.04 eV per atom on average, but, partly against estimated enthalpies, it put some halides 0.05 to 0.27 too low."}, "notes": ["A learned potential took the relaxation's first steps, and DFT finished it. No distortion of lower symmetry was looked for, except any that an order of spins or orbitals brings, so the crystal may be unstable against one.", "The values with spin–orbit coupling rest on a further run, with no atom moved and the spins started along c. All the others leave it out.", "The hull is built from a list of measured and predicted phases of these elements, in the same method. Most of those were relaxed by a learned potential and then loosely by DFT, which in a few left the potential's cell as it was.", "The energies of the metals with a U, and of O₂, F₂ and Cl₂, each have a shift that is fitted to measured formation enthalpies.", "A label such as Cu1 counts that element's sites, in the structure's order.", "The formation energy is relative to fcc Cu, Mn's fitted energy, Np's fitted energy and O₂'s fitted energy.", "Our list of phases has no other structure of this formula, so none was compared.", "r²SCAN binds monovalent Cu in oxides too weakly against divalent Cu and the metal, by about 0.1 eV for each Cu atom in our test against measurement. So it makes Cu₂O unstable against CuO and Cu, though the real one is stable.", "The moments on neptunium are the spins alone, without the orbital moment, which opposes the spin and is usually as large or larger. The real moments on neptunium, and their order, may be quite different, or they may vanish.", "Neptunium has no stable isotope, so this crystal is radioactive.", "The formation energy isn't corrected for spin–orbit coupling.", "r²SCAN+U can choose the wrong magnetic order, or give one to a crystal that really has none.", "With a U, an order of the d orbitals can distort a crystal far more than it really does."], "caution": "Some of these results are doubtful; see the notes after them.", "values": {"formation_energy_eV_per_atom": -2.422, "energy_above_hull_meV_per_atom": 63, "band_gap_eV": 1.01, "gap_is_direct": false, "least_direct_gap_eV": 1.16, "density_g_per_cm3": 8.03, "volume_Å3_per_atom": 12.42, "magnetic_order": "ferrimagnetic", "kind_of_order_is_decided_in_this_method": true, "net_moment_μB_per_formula_unit": 1.0, "band_gap_with_spin_orbit_eV": 0.98, "dimensions_of_bonding": 3, "is_polar": false, "nearest_neighbours_Å": {"Mn–O": 1.88, "Cu–O": 1.9, "Np–O": 1.94}, "neighbours": {"Cu1 and Cu2": "6 O (4 at 1.90 to 1.98 and 2 at 2.52 to 2.55 Å)", "Mn1 and Mn2": "6 O (4 at 1.88 to 1.94 and 2 at 2.41 to 2.45 Å) [MnO₆ octahedron, uneven bonds, angles 76 to 104°]", "Np1": "6 O at 1.99 to 2.14 Å [NpO₆ octahedron, angles 76 to 104°]", "Np2": "6 O (2 at 1.94 to 1.96 and 4 at 2.28 to 2.32 Å, the nearest two 177° apart) [NpO₆ octahedron, uneven bonds, angles 69 to 111°]", "O1 and O3": "1 Np at 1.94 to 1.99 Å, 1 Cu at 1.98 Å and 1 Mn at 2.41 to 2.45 Å", "O2 and O4": "1 Mn at 1.93 to 1.94 Å, 1 Np at 1.96 to 2.00 Å and 1 Cu at 2.52 to 2.55 Å", "O5 and O6": "1 Mn at 1.88 to 1.89 Å and 2 Np at 2.13 to 2.32 Å", "O7 and O8": "1 Cu at 1.90 to 1.91 Å and 2 Np at 2.08 to 2.29 Å"}, "shortest_distances_of_other_pairs_Å": {"Np–Np": 3.53, "Cu–Mn": 3.55, "Cu–Np": 3.56, "Mn–Np": 3.62}, "lowest_mixture_of_other_formulas": [{"formula": "Np2O5", "space_group": "C2/c", "share_of_atoms": 0.583, "formation_energy_eV_per_atom": -3.232, "structure_is_from": "the Materials Project"}, {"formula": "MnO2", "space_group": "P4_2/mnm", "share_of_atoms": 0.25, "formation_energy_eV_per_atom": -1.836, "structure_is_from": "the Materials Project"}, {"formula": "CuO", "space_group": "C2/c", "share_of_atoms": 0.167, "formation_energy_eV_per_atom": -0.845, "structure_is_from": "the Materials Project"}], "energy_above_that_mixture_meV_per_atom": 63}, "structure": {"cell": {"a": 4.641, "b": 7.093, "c": 9.101, "alpha": 86.22, "beta": 88.25, "gamma": 85.72}, "sites": [["Cu", "1a", 0, 0, 0], ["Cu", "1b", 0, 0, 0.5], ["Mn", "1c", 0, 0.5, 0], ["Mn", "1g", 0, 0.5, 0.5], ["Np", "2i", 0.494, 0.7517, 0.248], ["Np", "2i", 0.4938, 0.7522, 0.7491], ["O", "2i", 0.1925, 0.7736, 0.6046], ["O", "2i", 0.1998, 0.2852, 0.1066], ["O", "2i", 0.2147, 0.7697, 0.0857], ["O", "2i", 0.2215, 0.284, 0.5896], ["O", "2i", 0.2861, 0.5169, 0.349], ["O", "2i", 0.2877, 0.4876, 0.85], ["O", "2i", 0.2912, 0.9866, 0.3482], ["O", "2i", 0.2933, 0.0219, 0.849]], "relaxed_in": "r²SCAN+U (U = 1.7 eV on Mn and 1 eV on Np)", "before_relaxation": {"source": "a calculated one from the Alexandria database", "space_group": "Cmmm", "cell": {"a": 6.625, "b": 6.689, "c": 6.982}, "sites": [["Cu", "2a", 0, 0, 0], ["Mn", "2d", 0, 0, 0.5], ["Np", "4l", 0, 0.5, 0.2482], ["O", "4g", 0.3031, 0, 0], ["O", "4h", 0.3084, 0, 0.5], ["O", "8n", 0, 0.2117, 0.2526]]}}, "notes_on_the_results": {"notes": ["The crystal's relaxation began in space group Cmmm with 12 atoms in the primitive cell, and didn't keep that symmetry.", "Through its 6 O, each Cu shares edges with 2 Mn, and corners with 8 Np. Through its 6 O, each Mn shares edges with 2 Cu, and corners with 8 Np. Through its 6 O, each Np shares edges with 2 Np, and corners with 4 Cu and 4 Mn.", "Against the structure on which the magnetic orders were first compared, the lowest one's relaxation strains the crystal by up to 5.7% and shifts atoms by up to 0.27 Å.", "Occupations of the d and f shells' natural orbitals, out of 1 for each spin, with U = 1.7 eV on Mn and 1 eV on Np: Mn1, majority 0.99 × 3, 0.97, 0.46 and minority 0.26, 0.11, 0.09, 0.07, 0.06; Mn2, majority 0.99 × 3, 0.97, 0.46 and minority 0.27, 0.10, 0.09, 0.07, 0.06; Np1, majority 1.00, 0.44, 0.33, 0.29, 0.15, 0.13 × 2 and minority 0.32, 0.24, 0.23, 0.14, 0.12 × 2, 0.01; Np2, majority 1.00, 0.97, 0.47, 0.22, 0.18, 0.09, 0.05 and minority 0.31, 0.16, 0.13, 0.08, 0.04, 0.03, 0.01. These 5f orbitals are found without spin–orbit coupling, which would mix them, so the real states are combinations of them.", "The electrons with a U may settle in several states, and this is the lowest that a search found in this cell. The orbitals with a U have less symmetry than the starting structure, and the atoms were free to follow.", "The band gap is indirect, from a point near k = (0.01, −0.21, 0.31) to the zone-boundary point k = (0.5, 0.5, 0). Both edges of the gap belong to the majority spin. The least direct gap within one spin lies at the zone-boundary point k = (0, 0, 0.5). Here k is in the reciprocal axes of the conventional cell.", "The crystal has moments on Cu, which has no U, and in our tests on such compounds the gap in r²SCAN+U was typically a third of HSE06's."]}, "run_times": {"relaxation_and_ground_state": ["The learned potential PET-OMat, first guess at the structure, which DFT may not use (12 atoms): 7 s on 4 vCPUs (Intel Xeon).", "r²SCAN+U single point, 18 runs (spin-polarised): from 13 s (12 atoms, 128 k-points, light settings) to 78 s (12 atoms, 144 k-points, light settings) on 4 vCPUs, summing to 12 min.", "r²SCAN+U single point, 37 runs (spin-polarised): from 15 s (24 atoms, 64 k-points, light settings) to 12 min (24 atoms, 128 k-points) on 16 vCPUs, summing to 50 min.", "r²SCAN+U search for the lowest filling of the orbitals, 3 runs (spin-polarised, light settings): from 41 s (24 atoms, 8 k-points) to 2.8 min (12 atoms, 18 k-points) on 4 vCPUs, summing to 4.5 min.", "r²SCAN+U relaxation, 13 runs (spin-polarised): from 44 s (12 atoms, 256 k-points, 2 steps) to 31 min (24 atoms, 128 k-points, 13 steps) on 16 vCPUs, summing to 92 min.", "r²SCAN+U single point with band energies, 3 runs (24 atoms, spin-polarised): from 90 s (128 k-points, bands at 137 k-points) to 2.9 min (128 k-points, bands at 59 k-points) on 16 vCPUs, summing to 6.7 min.", "r²SCAN+U+SOC single point with band energies (24 atoms, 24 k-points, bands at 20 k-points): 6.1 min on 16 vCPUs (Intel Xeon).", "Together these used 42 vCPU-hours."]}}